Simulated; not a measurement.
{"formula": "Y2RuGe2", "space_group": "P4/mbm", "property": "band gap", "method": {"name": "HSE06, without phonons or spin–orbit coupling", "program": "dft", "known_error": "In our tests HSE06 closed several narrow gaps, of up to 0.3 eV, and an optical one of 0.75 eV. A zero can also be false where the real crystal has a lower symmetry."}, "caution": "The crystal's structure or ground state is in some doubt; see the notes after the results.", "values": {"band_gap_eV": 0.0}, "structure": {"cell": {"a": 6.812, "c": 4.288}, "sites": [["Y", "4g", 0.1753, 0.6753, 0], ["Ru", "2b", 0, 0, 0.5], ["Ge", "4h", 0.3668, 0.8668, 0.5]], "relaxed_in": "r²SCAN", "starting_structure": "a calculated one from the Open Quantum Materials Database"}, "ground_state": {"method": "r²SCAN", "program": "dft", "energy_above_hull_meV_per_atom": 60, "band_gap_eV": 0.0, "magnetic_order": "none"}, "notes_on_the_results": {"notes": ["The remaining notes are on the crystal's structure and ground state.", "Another structure of this formula, one from the Materials Project in space group C2/m, lies 58 meV per atom below the crystal."]}, "run_times": {"this_property": ["HSE06 single point with band energies (10 atoms, 108 k-points, bands at 8 k-points): 25 s on 16 vCPUs (Intel Xeon)."]}}